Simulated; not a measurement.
{"fragment": "Al(Me-amd)I", "formula": "AlC4H9N2I", "abbreviations": {"Me-amd": "N,N'-dimethylacetamidinate, C4H9N2"}, "face": "CoAl(110)", "about": "Part of a network of reactions for the thermal atomic layer deposition of CoAl on itself. The slab was cut from the crystal at rev-vdW-DF2's lattice (a = 2.839 Å), and is 6.2 Å thick, with its lowest 50% of atoms held and Al and Co outermost. It's the face that NiAl and RhAl have lowest in rev-vdW-DF2, and its surface energy is 5% above that of CoAl's own lowest, (210), at the middle of the film's range of chemical potentials. In rev-vdW-DF2's tests of this slab with Cl, CO and an adatom, a finer k-mesh than the energies' moved an energy of adsorption by up to 0.02 eV (0.8%), a wider cell (where the site was the same) by 0.006 eV (0.3%), and more held layers by 0.04 eV (1.9%), where the percentages are of those energies' mean size. The clean slab has no moment in rev-vdW-DF2, but r²SCAN+rVV10 has a magnetic state that is 41 meV an atom lower, which isn't used.", "method": "Plane-wave PAW DFT. rev-vdW-DF2 made the structures and vibrations, from starts that learned potentials proposed, and r²SCAN+rVV10, optB88-vdW and RPBE are single points on those structures. optB88-vdW is close kin to rev-vdW-DF2, so their agreement shows little, and RPBE has no dispersion, so it binds large fragments too weakly. A star marks what is adsorbed. Each fragment is alone in its cell on a clean face, where a film that grows is crowded and rough. Energies are electronic, with no zero-point energy unless they say so. The slab is Al32Co32, with its lowest 32 atoms held, in a cell of 0.91 nm² by 25 Å, with a dipole correction. Its k-mesh is 2×2 shifted for structures and 3×3 shifted for energies, which are extrapolated from a Gaussian smearing of 0.2 eV. Each energy had a search for lower electronic states. rev-vdW-DF2's also tested for a magnet, and the other methods have spin only where it found one. Free molecules and solids were relaxed in rev-vdW-DF2 too, in cells and meshes of their own, and each method has one cutoff for them and the slab. Atoms count as bonded within 1.22 times the sum of their covalent radii plus 0.1 Å, and hollows of different stacking aren't told apart. Wavenumbers are with the slab held still, so by the reduced mass the stretch of a bond to one of its atoms is too low, by up to about half where that atom is much the lighter.", "search": "The learned potential PET-MAD relaxed 112 starts, which were made by docking it at random sites. It then tried 96 changes to the lowest. Another learned potential relaxed 144 more starts. DFT relaxed 7 of the proposed structures. Its state came from none of those searches' starts, but from a second search or a saddle's descent.", "known_errors": ["Against 9 binding energies of H, O and small molecules on Ru, Rh and Ir, derived from measurements, the mean absolute error was 0.33 eV (29% of the mean size) in rev-vdW-DF2, 0.49 (43%) in r²SCAN+rVV10, 0.33 (29%) in optB88-vdW and 0.29 (25%) in RPBE. In rev-vdW-DF2, all of them were too strong. RPBE's error is mostly that of NH₃ and two alkanes, which it binds too weakly or not at all. In rev-vdW-DF2, 7 differences between them of over 0.2 eV (0.61 on average) were 25% off, and 100% had the right sign. So rev-vdW-DF2 missed our pass mark (0.2 eV and 25%, with differences under 50% off and 85% right in sign). Trends between faces are barely tested. No measured case had a halogen, a precursor or a large ligand, or was on Mo or a compound.", "In all 26 whole reactions that were checked against tabulated enthalpies (of metal halides, carbonyls and RuO₄), all four methods put the way from the gaseous precursor to the film too far uphill, by a mean 1.6 to 1.9 eV a molecule (47% to 57% of the mean size). Their spread doesn't show this error, and how it's shared among the steps is unknown.", "A random 75 early fragments were searched again, about three times as hard and from another seed. In rev-vdW-DF2 that found a state over 0.1 eV lower (3% of a mean formation energy) in 6 of them, by at most 0.8 eV. The larger ones among them had had about 50 to 65 starts on PET-MAD, where later ones have 112."], "first_starts_that_became_something_else_on_PET-MAD": {"Al(Me-amd)* + I*": 28}, "formation_energy_eV": {"reaction": "Al(solid) + 4 CH4(g) + 2 NH3(g) + HI(g) → Al(Me-amd)I* + 7 H2(g)", "rev-vdW-DF2": -0.46, "r²SCAN+rVV10": -0.25, "optB88-vdW": -0.66, "RPBE": 1.69, "range": "2.35 eV, 307% of their mean size (0.41 eV without RPBE)", "signs": "differ, but only by RPBE's"}, "in_rev-vdW-DF2": {"bonded": "Al to 2 Al and 2 Co; I to 2 Al and 2 Co", "bonds_to_the_slab_Å": {"Al1–Co(s)": [2.26, 2.62], "Al1–Al(s)": [2.86, 2.86], "I17–Co(s)": [2.59, 2.66], "I17–Al(s)": [3.06, 3.06]}, "own_bonds_Å": {"Al1–N6": 1.93, "C2–N6": 1.44, "Al1–C7": 2.36, "N6–C7": 1.34, "C7–C8": 1.49, "Al1–N12": 1.93, "C7–N12": 1.34, "N12–C13": 1.45}, "bader_charge_e": 0.6, "bader_charges_e": {"Al1": 1.87, "C2": 0.37, "N6": -1.37, "C7": 0.98, "C8": 0.02, "N12": -1.37, "C13": 0.36, "I17": -0.4}, "work_function_eV": {"clean": 5.0, "with_it": 3.29}, "d_band_centre_of_the_bonded_atoms_when_clean_eV": -0.72, "largest_move_of_a_slab_atom_Å": 0.19, "wavenumbers_cm-1": "35 39 43 46 53 72 83 90 104 111 115 134 151 199 205 263 282 327 510 553 580 585 799 934 1010 1063 1085 1105 1127 1140 1254 1346 1384 1403 1420 1425 1438 1441 1442 1446 1496 1514 2889 2892 2935 2941 2950 2997 2999 3009 3055", "poses_and_their_eV_above_it_on_the_structures_mesh": [["Al to 2 Al and 2 Co; I to 2 Al and 2 Co", 0.0], ["Al to 2 Al and 1 Co; I to 2 Al and 1 Co", 0.37], ["Al to 1 Co; I to 1 Co", 0.42]], "structure_Å": "Al1 0.00 0.00 1.85; C2 1.86 -1.63 3.91; H3 1.45 -2.58 4.30; H4 2.53 -1.87 3.08; H5 2.47 -1.16 4.71; N6 0.83 -0.74 3.44; C7 -0.13 -0.20 4.20; C8 -0.25 -0.41 5.67; H9 -0.59 -1.45 5.86; H10 0.72 -0.30 6.16; H11 -0.97 0.28 6.13; N12 -0.97 0.52 3.44; C13 -2.16 1.20 3.91; H14 -2.59 1.77 3.08; H15 -2.93 0.49 4.25; H16 -1.94 1.90 4.73; I17 -1.96 -2.76 2.15; Al(s) 1.43 -1.53 -0.09; Al(s) -1.93 0.84 -0.09; Co(s) -1.07 -1.50 -0.01; Co(s) 0.57 0.82 -0.18; Al(s) -3.60 -1.45 -0.07; Al(s) -0.17 -3.87 -0.07; Co(s) -2.67 -3.77 -0.13"}, "notes_on_the_results": {"doubts": ["It is 0.37 eV higher in rev-vdW-DF2 in the lowest pose found with no bond past the usual limit."]}, "run_times": ["a search for a fragment's poses with the learned potential PET-MAD (81 atoms): 638 s on 16 vCPUs (AMD EPYC).", "relaxations with a learned potential, and not DFT (81 atoms): 22 s on one shared H100.", "rev-vdW-DF2 relaxation of a slab, 8 runs (64 to 81 atoms): 17 to 253 s each on 16 vCPUs (AMD EPYC, Intel Xeon).", "rev-vdW-DF2 single point on a slab, with a search for lower electronic states, 3 runs (64 to 81 atoms): 11 to 798 s each on 16 vCPUs (AMD EPYC, Intel Xeon).", "r²SCAN+rVV10 single point on a slab, with a search for lower electronic states, 2 runs (64 to 81 atoms): 66 to 120 s each on 16 vCPUs (AMD EPYC).", "optB88-vdW single point on a slab, with a search for lower electronic states, 2 runs (64 to 81 atoms): 23 to 41 s each on 16 vCPUs (AMD EPYC).", "RPBE single point on a slab, with a search for lower electronic states, 2 runs (64 to 81 atoms): 18 to 62 s each on 16 vCPUs (AMD EPYC).", "rev-vdW-DF2 force constants of an adsorbate by finite differences in the DFT code, 3 runs (81 atoms): 426 to 1,048 s each on 16 vCPUs (AMD EPYC, Intel Xeon)."]}